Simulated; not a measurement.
{"formula": "Sc2Ni4AlSi3", "space_group": "P-4m2", "property": "electric field gradients and quadrupole couplings", "method": {"name": "r²SCAN", "program": "our DFT code", "known_error": "In our tests on 74 crystals, 83 quadrupole couplings of various elements lay typically 10% from the measured ones, and within 25% four times in five, though small ones can be far off."}, "notes": ["The gradients are for atoms at rest. Vzz is the tensor's principal value of largest size. A coupling is the size of eQVzz/h, for the isotope's tabulated quadrupole moment Q (Stone, IAEA, INDC(NDS)-0833, 2021). A site's number counts its element's sites in the structure's order."], "caution": "Some of these results are doubtful; see the notes after them.", "values": {"sites": {"Sc": {"Vzz_1e21_V_per_m2": 1.96, "asymmetry": 0.58, "isotope": "45Sc", "quadrupole_coupling_size_MHz": 10.4, "highest_NQR_line_MHz": 2.15}, "Ni1": {"Vzz_1e21_V_per_m2": -0.27, "asymmetry": 0.0, "isotope": "61Ni", "quadrupole_coupling_size_MHz": 1.06, "highest_NQR_line_MHz": 0.531}, "Ni2": {"Vzz_1e21_V_per_m2": -0.16, "asymmetry": 0.0, "isotope": "61Ni", "quadrupole_coupling_size_MHz": 0.617, "highest_NQR_line_MHz": 0.308}, "Ni3": {"Vzz_1e21_V_per_m2": -1.41, "asymmetry": 0.66, "isotope": "61Ni", "quadrupole_coupling_size_MHz": 5.53, "highest_NQR_line_MHz": 2.96}, "Al": {"Vzz_1e21_V_per_m2": -1.27, "asymmetry": 0.0, "Vzz_axis": "along c", "isotope": "27Al", "quadrupole_coupling_size_MHz": 4.5, "highest_NQR_line_MHz": 1.35}, "Si1": {"Vzz_1e21_V_per_m2": -0.29, "asymmetry": 0.0}, "Si2": {"Vzz_1e21_V_per_m2": -0.89, "asymmetry": 0.21}}}, "structure": {"cell": {"a": 3.798, "c": 9.639}, "sites": [["Sc", "2g", 0, 0.5, 0.2464], ["Ni", "1a", 0, 0, 0], ["Ni", "1b", 0.5, 0.5, 0], ["Ni", "2g", 0, 0.5, 0.6404], ["Al", "1c", 0.5, 0.5, 0.5], ["Si", "1d", 0, 0, 0.5], ["Si", "2g", 0, 0.5, 0.8689]], "relaxed_in": "r²SCAN", "starting_structure": "a calculated one from the Alexandria database"}, "ground_state": {"method": "r²SCAN", "program": "our DFT code", "energy_above_hull_meV_per_atom": 34, "magnetic_order": "none"}, "notes_on_the_results": {"notes": ["By Löwdin's projections, Al's p orbital along the axis of Vzz holds 0.98 electrons, and the two across it 0.76 each on average. These counts move charge from anions to cations, so they compare only between sites with like neighbours, and to about 0.03 electron. In our tests such counts followed large changes of a gradient, but not always those of about 10%.", "The gradient at Ni1, Ni2 and Ni3 is less sure than the known error says. In our repeats of gradients over 0.3 × 10²¹ V/m² that passed our other checks, our DFT code's and VASP's sizes differed by over a quarter at 17 of 48 sites of Ni and 12 of 44 of Ir, against 4% of all others.", "At Sc, Ni1, Ni2, Ni3, Si1 and Si2, a coarser mesh of k-points may change the gradient by up to a quarter, or by 0.04 × 10²¹ V/m² where it is small."]}, "run_times": {"this_property": ["Our DFT code, r²SCAN single point with electric field gradients (10 atoms, 2,700 k-points): 32 s on 16 vCPUs (AMD EPYC).", "Our DFT code, r²SCAN single point with electric field gradients (10 atoms, 1,352 k-points): 60 s on 4 vCPUs (AMD EPYC).", "Our DFT code, r²SCAN single point (10 atoms, 648 k-points): 24 s on 4 vCPUs (AMD EPYC).", "Together these used 14 vCPU-minutes."]}}